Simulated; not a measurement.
{"formula": "Bi4Te2O9Br2", "space_group": "P4mm", "property": "spin–orbit splittings at the band edges", "method": {"name": "r²SCAN with spin–orbit coupling", "program": "dft", "known_error": "In our tests on 11 semiconductors with no atom heavier than tellurium, r²SCAN's split-off energies were typically 5% under the measured ones (in Carrier and Wei, arXiv:cond-mat/0403409), while its gaps are usually too narrow, and its spin splittings have had only one test against measurement (Sakano et al., arXiv:1205.3005)."}, "notes": ["The bands, and so the gap, were made self-consistent with spin–orbit coupling, with no atom moved.", "Coordinates of k are in the reciprocal axes of the conventional cell.", "The remaining notes are on the crystal's structure and ground state.", "Without spin–orbit coupling, a wide gap in r²SCAN+rVV10 of an oxide of Bi is typically within about 10% of the measured edge of absorption.", "With spin–orbit coupling a gap in r²SCAN+rVV10 is usually too narrow, so it needn't be nearer the real one than the gap without."], "caution": "The crystal's structure or ground state is in some doubt; see the notes after the results.", "values": {"r²SCAN_gap_without_the_coupling_eV": 2.48, "r²SCAN_gap_with_the_coupling_eV": 2.18, "valence_top_at": "A", "conduction_bottom_at": "near k = (0.02, 0, 0)", "valence_spin_splitting_meV": 0, "valence_spin_splitting_coefficient_α_eV_Å": "under 0.05", "conduction_spin_splitting_meV": 29, "conduction_spin_splitting_coefficient_α_eV_Å": 0.61}, "structure": {"cell": {"a": 5.498, "c": 9.34}, "sites": [["Bi", "1a", 0, 0, 0], ["Bi", "1b", 0.5, 0.5, 0.0147], ["Bi", "2c", 0.5, 0, 0.7402], ["Te", "1a", 0, 0, 0.4912], ["Te", "1b", 0.5, 0.5, 0.442], ["Br", "2c", 0.5, 0, 0.2028], ["O", "1a", 0, 0, 0.6902], ["O", "4d", 0.257, 0.257, 0.8843], ["O", "4d", 0.2697, 0.2697, 0.5369]], "relaxed_in": "r²SCAN+rVV10", "starting_structure": "a calculated one from the Materials Project"}, "ground_state": {"method": "r²SCAN+rVV10", "program": "dft", "energy_above_hull_meV_per_atom": 31, "magnetic_order": "none"}, "notes_on_the_results": {"notes": ["Without the coupling, neither edge is a threefold level that lies clear of the other bands, so no split-off energy is given.", "Spins at the valence edge: the band's two branches lie within 1 meV of each other. Near A they have no splitting that is linear in k, or one with a coefficient under 0.05 eV Å. The fit gives about 0.022, which is too small to be resolved here.", "Spins at the conduction edge: the band's two branches lie 29 meV apart. The edge lies 0.024 Å⁻¹ from Γ, where time reversal makes them meet, and 7.5 meV lower than the band there. Near Γ they part by 2αk, with a linear coefficient α of 0.61 eV Å across [0 0 1] and next to nothing along it. The spins circle round the point at right angles to k, in Rashba's pattern. Their component along any one axis makes up at most 50% of their squared length, with each direction of k weighted by its splitting squared. Rashba's pattern makes up 100% of the spins' squared length, with the same weights.", "The remaining notes are on the crystal's structure and ground state.", "Learned potentials relaxed some other structures of this formula and put them higher, and DFT didn't calculate them, so one may still be lower."]}, "run_times": {"this_property": ["r²SCAN single point, 2 runs (17 atoms): 18 s (36 k-points) and 36 s (128 k-points) on 4 vCPUs (Intel Xeon).", "r²SCAN single point with band energies, 3 runs (17 atoms, 36 k-points): from 22 s (bands at 6 k-points) to 46 s (bands at 43 k-points) on 4 vCPUs (Intel Xeon), summing to 97 s.", "r²SCAN+SOC single point with band energies (17 atoms, 36 k-points, with a search for the band edges over many further k-points): 69 s on 16 vCPUs (Intel Xeon).", "Together these used 28 vCPU-minutes."]}}